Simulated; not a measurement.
{"fragment": "CCHCHCHCH(C)O", "formula": "C6H4O", "face": "Ru(10-11)", "about": "Part of a network of reactions for the thermal atomic layer deposition of Ru on itself. The slab was cut from the crystal at rev-vdW-DF2's lattice (a = 2.711, c = 4.276 Å), and is 6.5 Å thick, with its lowest 50% of atoms held. In rev-vdW-DF2 its surface energy is 10% above that of the lowest face that was tried, (0001). In rev-vdW-DF2's tests of this slab with Cl, CO and an adatom, a finer k-mesh than the energies' moved an energy of adsorption by up to 0.02 eV (1.0%), a wider cell (where the site was the same) by 0.008 eV (0.4%), and more held layers by 0.09 eV (4.8%), where the percentages are of those energies' mean size.", "method": "Plane-wave PAW DFT. rev-vdW-DF2 made the structures and vibrations, from starts that learned potentials proposed, and r²SCAN+rVV10, optB88-vdW and RPBE are single points on those structures. optB88-vdW is close kin to rev-vdW-DF2, so their agreement shows little, and RPBE has no dispersion, so it binds large fragments too weakly. A star marks what is adsorbed. Each fragment is alone in its cell on a clean face, where a film that grows is crowded and rough. Energies are electronic, with no zero-point energy unless they say so. The slab is Ru56, with its lowest 28 atoms held, in a cell of 0.93 nm² by 22.5 Å, with a dipole correction. Its k-mesh is 2×2 shifted for structures and 3×3 for energies, which are extrapolated from a Gaussian smearing of 0.2 eV. Each energy had a search for lower electronic states. rev-vdW-DF2's also tested for a magnet, and the other methods have spin only where it found one. Free molecules and solids were relaxed in rev-vdW-DF2 too, in cells and meshes of their own, and each method has one cutoff for them and the slab. Atoms count as bonded within 1.22 times the sum of their covalent radii plus 0.1 Å, and hollows of different stacking aren't told apart. Wavenumbers are with the slab held still, so by the reduced mass the stretch of a bond to one of its atoms is too low, by up to about half where that atom is much the lighter.", "search": "The learned potential PET-MAD relaxed 112 starts, which were made by docking it at random sites. It then tried 96 changes to the lowest. Another learned potential relaxed 144 more starts. DFT relaxed 5 of the proposed structures.", "known_errors": ["Against 9 binding energies of H, O and small molecules on Ru, Rh and Ir, derived from measurements, the mean absolute error was 0.33 eV (29% of the mean size) in rev-vdW-DF2, 0.49 (43%) in r²SCAN+rVV10, 0.33 (29%) in optB88-vdW and 0.29 (25%) in RPBE. In rev-vdW-DF2, all of them were too strong. RPBE's error is mostly that of NH₃ and two alkanes, which it binds too weakly or not at all. In rev-vdW-DF2, 7 differences between them of over 0.2 eV (0.61 on average) were 25% off, and 100% had the right sign. So rev-vdW-DF2 missed our pass mark (0.2 eV and 25%, with differences under 50% off and 85% right in sign). Trends between faces are barely tested. No measured case had a halogen, a precursor or a large ligand, or was on Mo or a compound.", "A random 75 early fragments were searched again, about three times as hard and from another seed. In rev-vdW-DF2 that found a state over 0.1 eV lower (3% of a mean formation energy) in 6 of them, by at most 0.8 eV. The larger ones among them had had about 50 to 65 starts on PET-MAD, where later ones have 112."], "first_starts_that_became_something_else_on_PET-MAD": {"CCHCHCHC(C)O* + H*": 9, "cyclo[CCCH(O)CHCHCH]*": 9, "CCHCHCHCHO* + C*": 5, "CHCHCHC* + CCHO*": 4, "others": 19}, "formation_energy_eV": {"reaction": "6 CH4(g) + H2O(g) → CCHCHCHCH(C)O* + 11 H2(g)", "rev-vdW-DF2": 5.23, "r²SCAN+rVV10": 5.87, "optB88-vdW": 5.45, "RPBE": 7.82, "range": "2.59 eV, 43% of their mean size (0.64 eV without RPBE)", "signs": "agree"}, "in_rev-vdW-DF2": {"bonded": "C to 4 Ru (×2); C to 1 Ru (×3); O to 1 Ru", "bonds_to_the_slab_Å": {"C1–Ru(s)": [2.04, 2.12, 2.16, 2.41], "C2–Ru(s)": [2.2], "C4–Ru(s)": [2.26], "C6–Ru(s)": [2.17], "C10–Ru(s)": [2.05, 2.1, 2.14, 2.25], "O11–Ru(s)": [2.0]}, "own_bonds_Å": {"C1–C2": 1.44, "C2–C4": 1.44, "C4–C6": 1.48, "C6–C8": 1.56, "C8–C10": 1.53, "C8–O11": 1.42}, "bader_charge_e": -1.66, "bader_charges_e": {"C1": -0.55, "C2": -0.07, "C4": -0.11, "C6": -0.14, "C8": 0.53, "C10": -0.59, "O11": -0.91}, "work_function_eV": {"clean": 5.2, "with_it": 4.8}, "d_band_centre_of_the_bonded_atoms_when_clean_eV": -1.38, "largest_move_of_a_slab_atom_Å": 0.19, "wavenumbers_cm-1": "152 182 229 302 322 354 375 385 435 448 473 482 561 643 670 781 840 899 912 925 973 991 1105 1123 1175 1184 1213 1315 1360 2826 2936 3003 3024", "poses_and_their_eV_above_it_on_the_structures_mesh": [["C to 4 Ru (×2); C to 1 Ru (×3); O to 1 Ru", 0.0], ["C to 4 Ru (×2); C to 1 Ru (×3); O to 1 Ru", 0.1], ["C to 4 Ru (×2); C to 1 Ru (×3); O to 2 Ru", 0.37], ["C to 4 Ru (×2); C to 1 Ru (×2); C to 2 Ru; O to 1 Ru", 0.52], ["C to 4 Ru (×2); C to 1 Ru; O to 2 Ru", 0.65]], "structure_Å": "C1 0.00 0.00 0.94; C2 -0.50 -0.80 2.03; H3 0.20 -1.38 2.65; C4 -1.90 -1.08 2.17; H5 -2.13 -1.95 2.80; C6 -3.05 -0.19 1.87; H7 -2.96 0.83 2.28; C8 -4.45 -0.82 2.13; H9 -4.50 -1.37 3.10; C10 -4.69 -1.63 0.85; O11 -5.49 0.14 2.06; Ru(s) 1.44 -1.49 -0.28; Ru(s) 1.37 1.15 -0.20; Ru(s) -1.25 1.32 0.01; Ru(s) -1.18 -1.59 0.09; Ru(s) -3.42 -0.16 -0.27; Ru(s) -3.50 -2.88 -0.25; Ru(s) -6.05 -0.13 0.16; Ru(s) -6.14 -2.90 0.04"}, "run_times": ["a search for a fragment's poses with the learned potential PET-MAD (67 atoms): 582 s on 16 vCPUs (Intel Xeon).", "relaxations with a learned potential, and not DFT (67 atoms): 21 s on one shared H100.", "rev-vdW-DF2 relaxation of a slab, 6 runs (56 to 67 atoms): 27 to 222 s each on 16 vCPUs (AMD EPYC, Intel Xeon).", "rev-vdW-DF2 single point on a slab, with a search for lower electronic states, 3 runs (56 to 67 atoms): 19 to 489 s each on 16 vCPUs (AMD EPYC, Intel Xeon).", "r²SCAN+rVV10 single point on a slab, with a search for lower electronic states, 2 runs (56 to 67 atoms): 117 to 134 s each on 16 vCPUs (AMD EPYC, Intel Xeon).", "optB88-vdW single point on a slab, with a search for lower electronic states, 2 runs (56 to 67 atoms): 45 to 85 s each on 16 vCPUs (AMD EPYC, Intel Xeon).", "RPBE single point on a slab, with a search for lower electronic states, 2 runs (56 to 67 atoms): 65 to 87 s each on 16 vCPUs (Intel Xeon).", "rev-vdW-DF2 force constants of an adsorbate by finite differences in the DFT code, 2 runs (67 atoms): 415 to 624 s each on 16 vCPUs (AMD EPYC, Intel Xeon)."]}